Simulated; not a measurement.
{"material": "amorphous Hf₄₆Si₃₀Zr₁₅Y₉ oxide", "family": "amorphous high-κ oxides", "design": {"base": "Hf", "second": "Zr", "second_percent": 15, "third": "Y", "third_percent": 9, "fourth": "Si", "fourth_percent": 30, "nitrogen": 0}, "nominal_atomic_percent": {"Hf": 15.57, "O": 66.16, "Si": 10.15, "Y": 3.05, "Zr": 5.08}, "method": "One cell of this glass, which learned potentials quenched from the melt and DFT then relaxed. One cell's values scatter about the glass's. Springs kept the hot anions from pairing. So fast a quench leaves more disorder than a real glass has, and the composition may really crystallise or unmix. VASP then calculated the cells in r²SCAN+rVV10 at one k-point, without spin. A cell counts as relaxed if no force is over 0.15 eV/Å. A learned potential proposes how the ions follow a strain or a field, and directions in which it slides are pinned. That can leave one cell's modulus a fifth too high. The moduli are Voigt's averages, an upper bound. Neighbours are counted within 1.32 times the cation's usual distance to its three nearest anions, and their means are over the cations. The mean bond length averages each kind of bond's median. The formation energy is from the elements' crystals and molecules, whose runs had their own cutoff and k-meshes, with no correction. The electrons' responses are plain r²SCAN's. The spectrum is of independent electrons on a finer mesh, with the empty bands raised by HSE06's shift. Tauc's line is fitted where α is 30,000 to 200,000 per cm, and no gap is given where it ends well below the cells' lowest transitions. The index is at 633 nm, from ε∞ in a finite field, with that spectrum's dispersion.", "check_against_measurements": {"summary": "Against measurements on dense films and bulk glasses of oxides and oxynitrides, this method's mean error, and its root-mean-square error in a change, were: density 1% low and 5% (45 cases); Young's modulus 18% low and 21% (29 cases); index 1% high and 3% (34 cases); dielectric constant κ 3% low and 37% (76 cases); Tauc gap 13% low and 23% (31 cases, and 1 with no value). Over amorphous materials of all sorts, they were 1% high and 2% for 50 bond lengths, and 1% high and 13% for 53 coordination numbers. No formation energy or thermal conductivity was compared.", "properties": {"density": {"bar": "met", "least_change_taken_as_resolved": "12%"}, "Young's modulus": {"bar": "missed, with an error in a change of 21% (23% among films), against a bar of 11% and 64% for predicting no change", "least_change_taken_as_resolved": "26%"}, "refractive index": {"bar": "missed, with an error in a change of 4.1% among films, against a bar of 3.5% and 19% for predicting no change", "least_change_taken_as_resolved": "7%"}, "dielectric constant κ": {"bar": "missed, with an error in a change of 37% (45% among films), against a bar of 15% and 90% for predicting no change", "least_change_taken_as_resolved": "57%"}, "Tauc gap": {"bar": "missed, with an error in a change of 23%, against a bar of 9% and 39% for predicting no change", "least_change_taken_as_resolved": "26%"}, "mean bond length": {"bar": "missed, with an error in a change of 2.7% among films, against a bar of 2% and 22% for predicting no change", "least_change_taken_as_resolved": "4%"}, "mean coordination number": {"bar": "missed, with an error in a change of 13% (15% among films), against a bar of 10% and 69% for predicting no change", "least_change_taken_as_resolved": "17%"}}}, "atoms_in_the_cell": {"Hf": 16, "O": 65, "Si": 10, "Y": 2, "Zr": 5}, "density_g_per_cm3": 6.439, "youngs_modulus_gpa": 109.52, "mean_coordination": 5.545, "mean_bond_length_angstrom": 2.019, "formation_energy_ev_per_atom": -3.485, "static_dielectric_constant": 14.049, "refractive_index": 1.93, "tauc_gap_ev": 5.532, "bulk_modulus_gpa": 105.471, "shear_modulus_gpa": 41.268, "electronic_dielectric_constant": 3.632, "hse06_gap_between_levels_at_gamma_ev": 5.318, "failures": [], "structure_from_the_learned_potential": {"cubic_cell_side_angstrom": 10.77, "positions_angstrom": {"Hf": [[2.451, 9.092, 0.402], [0.857, 9.949, 8.285], [0.774, 1.96, 6.595], [3.312, 4.346, 7.853], [4.364, 7.713, 7.728], [1.728, 0.228, 3.404], [6.069, 9.542, 9.908], [2.991, 3.587, 4.591], [3.824, 0.072, 5.852], [5.922, 4.914, 4.985], [9.635, 9.014, 0.308], [6.109, 8.018, 4.972], [4.471, 3.677, 1.604], [8.502, 8.825, 7.909], [7.875, 3.409, 0.026], [7.019, 6.868, 1.916]], "O": [[5.436, 5.528, 1.432], [6.421, 10.377, 1.16], [8.057, 4.77, 1.476], [0.392, 9.539, 3.858], [1.981, 0.198, 6.771], [3.06, 4.896, 0.565], [8.936, 10.012, 1.954], [2.095, 10.28, 9.755], [7.737, 8.869, 5.771], [0.367, 6.362, 7.183], [2.833, 10.664, 1.741], [6.265, 7.63, 0.217], [6.384, 7.986, 8.304], [10.088, 3.453, 7.03], [1.738, 4.821, 9.092], [5.391, 1.923, 2.333], [2.155, 8.423, 7.686], [7.604, 0.819, 3.338], [4.806, 5.837, 8.934], [5.335, 0.551, 4.386], [10.445, 7.005, 3.346], [0.647, 8.758, 1.39], [3.374, 9.887, 4.081], [2.195, 7.587, 2.843], [5.063, 0.561, 9.892], [4.388, 4.044, 6.057], [5.737, 3.113, 10.76], [6.765, 3.04, 4.434], [1.226, 2.281, 0.136], [10.248, 1.574, 5.15], [8.05, 9.205, 9.927], [8.835, 7.302, 1.308], [7.807, 1.318, 6.225], [7.02, 10.417, 8.116], [5.723, 6.505, 6.389], [0.449, 3.998, 2.071], [4.186, 8.539, 1.292], [2.719, 2.836, 2.363], [4.025, 2.844, 8.879], [10.368, 8.586, 9.16], [1.868, 7.594, 5.274], [4.342, 6.81, 4.313], [7.927, 4.788, 9.343], [0.16, 5.656, 0.139], [9.931, 9.952, 6.951], [7.377, 4.543, 6.447], [4.63, 4.148, 3.536], [2.456, 1.586, 4.771], [6.691, 2.212, 8.602], [2.36, 7.082, 10.518], [2.152, 5.273, 4.151], [3.057, 6.246, 7.06], [9.688, 2.921, 9.97], [0.498, 1.419, 2.475], [0.479, 1.37, 8.495], [9.316, 4.347, 4.045], [5.146, 1.066, 6.928], [2.02, 3.504, 6.519], [8.066, 1.643, 0.905], [8.672, 6.815, 7.843], [6.976, 6.341, 3.956], [4.712, 9.04, 6.244], [6.162, 8.615, 3.065], [10.263, 0.185, 10.466], [4.235, 8.563, 9.546]], "Si": [[1.668, 7.12, 6.806], [6.705, 1.059, 7.384], [7.791, 0.327, 1.744], [1.723, 5.547, 10.567], [6.246, 1.705, 3.697], [5.298, 2.092, 9.509], [0.663, 8.171, 2.96], [2.751, 6.785, 4.162], [10.735, 1.66, 10.041], [1.2, 2.648, 1.715]], "Y": [[10.159, 5.099, 8.617], [9.106, 10.436, 4.942]], "Zr": [[4.749, 10.083, 2.491], [8.765, 3.215, 5.53], [4.461, 6.693, 0.069], [6.955, 5.904, 8.021], [9.849, 5.339, 2.374]]}}, "structure_relaxed_by_dft": {"cubic_cell_side_angstrom": 10.745, "positions_angstrom": {"Hf": [[2.478, 9.095, 0.385], [0.839, 9.939, 8.27], [0.779, 1.957, 6.557], [3.31, 4.347, 7.85], [4.333, 7.688, 7.698], [1.74, 0.249, 3.389], [6.049, 9.494, 9.909], [2.983, 3.591, 4.603], [3.815, 0.068, 5.852], [5.909, 4.904, 4.976], [9.624, 8.958, 0.295], [6.094, 8.01, 4.956], [4.442, 3.652, 1.614], [8.476, 8.802, 7.89], [7.85, 3.407, 0.023], [6.991, 6.831, 1.918]], "O": [[5.395, 5.506, 1.458], [6.467, 10.342, 1.145], [8.015, 4.779, 1.473], [0.418, 9.53, 3.846], [1.961, 0.176, 6.739], [3.035, 4.867, 0.582], [8.974, 9.992, 1.949], [2.095, 10.282, 9.717], [7.714, 8.861, 5.776], [0.344, 6.345, 7.117], [2.843, 10.662, 1.726], [6.253, 7.56, 0.198], [6.353, 7.963, 8.292], [10.078, 3.444, 7.006], [1.721, 4.833, 9.074], [5.342, 1.846, 2.349], [2.137, 8.394, 7.671], [7.589, 0.789, 3.343], [4.761, 5.805, 8.898], [5.347, 0.545, 4.438], [10.448, 6.998, 3.332], [0.666, 8.755, 1.371], [3.385, 9.891, 4.057], [2.223, 7.589, 2.806], [5.038, 0.544, 9.917], [4.386, 4.051, 6.061], [5.721, 3.092, 0.031], [6.77, 3.039, 4.396], [1.213, 2.268, 0.117], [10.217, 1.57, 5.117], [8.026, 9.13, 9.912], [8.814, 7.286, 1.325], [7.78, 1.323, 6.23], [7.003, 10.395, 8.136], [5.704, 6.501, 6.37], [0.45, 3.986, 2.061], [4.235, 8.58, 1.244], [2.699, 2.802, 2.363], [4.007, 2.841, 8.889], [10.354, 8.535, 9.133], [1.875, 7.602, 5.239], [4.349, 6.786, 4.291], [7.901, 4.798, 9.336], [0.136, 5.654, 0.161], [9.901, 9.948, 6.941], [7.355, 4.526, 6.435], [4.626, 4.111, 3.538], [2.443, 1.596, 4.776], [6.672, 2.203, 8.625], [2.351, 7.068, 10.527], [2.149, 5.269, 4.122], [3.035, 6.224, 7.011], [9.652, 2.918, 9.922], [0.472, 1.396, 2.447], [0.485, 1.377, 8.451], [9.297, 4.349, 4.031], [5.119, 1.062, 6.954], [2.016, 3.511, 6.508], [8.078, 1.669, 0.942], [8.647, 6.797, 7.811], [6.968, 6.334, 3.956], [4.693, 9.016, 6.231], [6.151, 8.609, 3.057], [10.214, 0.169, 10.374], [4.202, 8.534, 9.519]], "Si": [[1.65, 7.106, 6.766], [6.688, 1.058, 7.393], [7.819, 0.326, 1.745], [1.703, 5.536, 10.562], [6.237, 1.686, 3.709], [5.269, 2.075, 9.522], [0.684, 8.168, 2.938], [2.758, 6.78, 4.134], [10.697, 1.657, 9.989], [1.182, 2.631, 1.699]], "Y": [[10.126, 5.096, 8.579], [9.098, 10.395, 4.915]], "Zr": [[4.761, 10.119, 2.465], [8.75, 3.204, 5.514], [4.44, 6.659, 0.068], [6.929, 5.897, 8.001], [9.827, 5.341, 2.36]]}}, "run_times": ["melt and quench on the learned potential PET-MAD-S 1.6 (with VASP's single points, to correct its pressure), 6 runs (98 to 101 atoms): 6,835 to 7,837 s each on 4 vCPUs (AMD EPYC).", "r²SCAN+rVV10 relaxation in VASP, 6 runs (98 to 101 atoms): 371 to 627 s each on 16 vCPUs (AMD EPYC, Intel Xeon).", "r²SCAN response to a field in VASP, 4 runs (98 to 100 atoms): 738 to 2,245 s each on 16 vCPUs (AMD EPYC, Intel Xeon).", "r²SCAN+rVV10 force constants in VASP, 4 runs (98 to 100 atoms): 590 to 827 s each on 16 vCPUs (AMD EPYC, Intel Xeon).", "r²SCAN+rVV10 elastic constants in VASP, 6 runs (98 to 101 atoms): 963 to 1,398 s each on 16 vCPUs (AMD EPYC).", "HSE06 levels in VASP, 4 runs (98 to 100 atoms): 136 to 272 s each on 16 vCPUs (AMD EPYC, Intel Xeon).", "r²SCAN optical spectrum in VASP, 4 runs (98 to 100 atoms): 583 to 840 s each on 16 vCPUs (AMD EPYC)."]}